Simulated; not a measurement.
{"formula": "TiPtCuAl", "space_group": "F-43m", "property": "band gap", "method": {"name": "HSE06, without phonons or spin–orbit coupling", "program": "dft", "known_error": "In our tests HSE06 closed several narrow gaps, of up to 0.3 eV, and an optical one of 0.75 eV. A zero can also be false where the real crystal has a lower symmetry."}, "structure": {"cell": {"a": 6.113}, "sites": [["Ti", "4a", 0, 0, 0], ["Pt", "4c", 0.25, 0.25, 0.25], ["Cu", "4d", 0.75, 0.75, 0.75], ["Al", "4b", 0.5, 0.5, 0.5]], "relaxed_in": "r²SCAN", "starting_structure": "a calculated one from the Open Quantum Materials Database"}, "values": {"band_gap_eV": 0.0, "band_gap_with_spin_orbit_eV": null}, "ground_state": {"method": "r²SCAN", "program": "dft", "energy_above_hull_meV_per_atom": 0, "band_gap_eV": 0.0, "band_gap_with_spin_orbit_eV": 0.0, "magnetic_order": "none"}, "notes_on_the_results": {"notes": ["HSE06 with spin–orbit coupling wasn't run, since so plain a metal would have no gap with it either."]}, "run_times": {"this_property": ["HSE06 single point with band energies (4 atoms, 7×7×7 k-mesh, bands at 5 k-points): 16 s on 16 vCPUs (AMD EPYC)."]}}